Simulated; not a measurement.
{"formula": "Ca4IrO6", "space_group": "R-3c", "property": "surface energy and work function", "of": {"face": "(1 1 -2 0)", "termination": "Ca2O2, with Ca at 0.37 Å beneath it as cut"}, "method": {"name": "r²SCAN on a slab", "program": "dft", "known_error": "In our r²SCAN tests on four faces of Fe and Ni, work functions were 0.25 to 1.0 eV too low, and Fe's mean surface energy matched measurement; other magnets' are untested."}, "notes": ["The slab was started in the crystal's magnetic order, and no other was tried at the face.", "The surface stress is rough: in our test on one face of a metal, it went from 0.8 to 1.9 N/m with the mesh and the thickness.", "The moments are sizes, for each element's outermost atoms, however deep those lie. Each is within a sphere whose radius is about 0.4 of its atom's shortest bond, so a change in that bond at the face changes the value by that alone.", "The cut breaks 26.8 Ca–O (2.37 to 2.78 Å) bonds per nm², for the two new faces together.", "The slab is bare and stoichiometric. A learned potential (PET-OMat) chose its cut and starting positions, from which r²SCAN relaxed it. A reconstruction may have been missed, and no other thickness was tried.", "The values leave out spin–orbit coupling.", "The remaining notes are on the crystal's structure and ground state.", "The ground state's two gaps alone don't show whether spin–orbit coupling has inverted the bands.", "Without a U, r²SCAN can turn an insulating oxide or halide with moments into a metal.", "The magnetic orders were compared without spin–orbit coupling, which is strong on Ir, and can change which is lowest.", "r²SCAN can give a metal moments that are too large, or that the real one lacks, and can choose the wrong order."], "caution": "The crystal's structure or ground state is in some doubt; see the notes after the results.", "structure": {"cell": {"a": 9.328, "c": 11.144}, "sites": [["Ca", "6a", 0, 0, 0.25], ["Ca", "18e", 0.3615, 0, 0.25], ["Ir", "6b", 0, 0, 0], ["O", "36f", 0.0321, 0.1918, 0.3959]], "relaxed_in": "r²SCAN", "starting_structure": "a measured one from the Crystallography Open Database", "slab": {"atoms": 66, "thickness_A": 14.1, "surface_cell": {"a": 6.51, "b": 9.17, "gamma": 91.1}}}, "values": {"surface_energy_J_per_m2": 0.97, "work_function_eV": 2.97, "tensile_surface_stress_averaged_over_directions_N_per_m": -0.1, "outer_atoms_move_out_from_slab_middle_A": {"O": -0.07, "Ca": -0.29}, "moment_within_spheres_of_topmost_atoms_μB": {"Ir": 0.46}, "their_moment_within_spheres_in_the_crystal_μB": {"Ir": 0.46}}, "ground_state": {"method": "r²SCAN", "program": "dft", "energy_above_hull_meV_per_atom": 30, "magnetic_order": "ferromagnetic", "kind_of_order_is_decided_in_this_method": false}, "notes_on_the_results": {"notes": ["The slab has a gap of 0.16 eV, at whose middle the Fermi level is taken.", "The remaining notes are on the crystal's structure and ground state.", "The magnetic order is undecided, since the lowest states are too close to rank with confidence.", "A distortion to a lower symmetry strains the crystal by up to 1.0% and shifts atoms by up to 0.03 Å, which is averaged out in the structure that is given."]}, "run_times": {"this_property": ["The learned potential PET-OMat, first guess at the structure, which DFT may not use (22 atoms): 10 s on 4 vCPUs (Intel Xeon).", "The learned potential PET-OMat, screening and relaxations of candidate slabs, 4 runs: from 74 s (at most 96 atoms, 1 face) to 5.6 min (at most 96 atoms, 10 faces) on 16 vCPUs, summing to 12 min.", "r²SCAN relaxation in a fixed cell, 3 runs (spin-polarised, cell with vacuum): from 22 min (44 atoms, 36 k-points, 7 steps) to 93 min (66 atoms, 24 k-points, 21 steps) on 16 vCPUs (AMD EPYC), summing to 2.3 h.", "r²SCAN single point, 6 runs (spin-polarised): from 1.9 min (22 atoms, 810 k-points) to 27 min (66 atoms, 54 k-points, cell with vacuum) on 16 vCPUs (AMD EPYC), summing to 67 min.", "r²SCAN single point with band energies (66 atoms, 54 k-points, bands at 17 k-points, spin-polarised, cell with vacuum): 19 min on 16 vCPUs (AMD EPYC).", "Together these used 64 vCPU-hours.", "These runs were for 3 cuts of its faces together."]}}